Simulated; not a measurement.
{"formula": "Mg2TeSe", "space_group": "R3m", "property": "piezoelectric response", "method": {"name": "r²SCAN+rVV10, from the Berry phases and stresses of strained cells, the Born charges and the vibrations at Γ, at 0 K, with the response to a field in r²SCAN", "program": "dft", "known_error": "In our tests of r²SCAN on three crystals like wurtzite, d₃₃ was 2 to 20% from the measured one, and a soft crystal's coefficients, or those whose electrons' and atoms' parts largely cancel, can be much further off."}, "notes": ["The coefficients are the independent ones of one domain, in Voigt's notation, with x along a and y in the plane of a and b. e is for a held strain, and d for a free crystal. Both change sign in the inverted crystal.", "The values leave out spin–orbit coupling.", "The remaining notes are on the crystal's structure and ground state.", "The gap in r²SCAN+rVV10 is typically 20 to 30% too narrow, by our tests.", "With spin–orbit coupling a gap in r²SCAN+rVV10 is usually too narrow, so it needn't be nearer the real one than the gap without."], "caution": "The crystal's structure or ground state is in some doubt; see the notes after the results.", "structure": {"cell": {"a": 4.368, "c": 21.47}, "sites": [["Mg", "3a", 0, 0, 0], ["Mg", "3a", 0, 0, 0.4874], ["Te", "3a", 0, 0, 0.617], ["Se", "3a", 0, 0, 0.1196]], "relaxed_in": "r²SCAN+rVV10", "starting_structure": "a calculated one from the Materials Project"}, "values": {"largest_longitudinal_e_C_per_m2": 0.25, "largest_longitudinal_d_pC_per_N": 5.2, "largest_shear_d_pC_per_N": 8.5, "size_of_hydrostatic_d_pC_per_N": 0.5, "largest_longitudinal_g_mV_m_per_N": 81.7, "largest_thickness_coupling_k2_percent": 1.3, "largest_shear_thickness_coupling_k2_percent": 2.5, "largest_clamped_film_e31f_C_per_m2": 0.19, "largest_harvesting_figure_GPa": 0.6, "e_C_per_m2": {"e15": -0.1, "e22": -0.14, "e31": -0.09, "e33": 0.25}, "d_pC_per_N": {"d15": -5.0, "d22": -3.1, "d31": -2.4, "d33": 5.2}, "elastic_constants_GPa": {"C11": 68.3, "C12": 32.8, "C13": 28.9, "C33": 73.9, "C44": 12.6, "C14": -6.2}}, "ground_state": {"method": "r²SCAN+rVV10", "program": "dft", "energy_above_hull_meV_per_atom": 38, "magnetic_order": "none"}, "notes_on_the_results": {"notes": ["The longitudinal e is largest in size along c, at +0.25 C/m². Of that, −0.48 comes from the electrons with the atoms held, and +0.73 from the atoms' shifts, to which the vibration at 251 cm⁻¹ (85% Mg, by kinetic energy) gives +0.63.", "A plate's most nearly longitudinal thickness vibration has a coupling k² of up to 1.3%, with the plate's normal along c. Along it, the static permittivity with the cell held is 7.0, and the stiffness against stretching is 74 GPa. A shear thickness vibration's k² is up to 2.5%, with the normal along (x, y, z) = (0.00, 0.58, 0.81). Its motion is along (x, y, z) = (0.00, 0.82, −0.58), with an e of 0.19 C/m² in size and a stiffness at zero field of 22.1 GPa. The static permittivity along that normal is 7.1.", "In a film that its substrate holds in the plane, the transverse coefficient e₃₁,f, which is the charge on its faces for a stretch in the plane, is up to 0.19 C/m² in size, with the film's normal along (x, y, z) = (0.00, 0.94, 0.34). With that normal, e₃₁,f is +0.19 C/m² for a stretch along (x, y, z) = (0.00, −0.34, 0.94), against +0.18 for one across that. Of the +0.19, −0.45 comes from the electrons with the atoms held, and +0.64 from the atoms' shifts, to which the vibration at 259 cm⁻¹ (85% Mg and 15% Te, by kinetic energy) gives +0.32. The harvesting figure e₃₁,f²/ε is up to 0.60 GPa, with the normal along (x, y, z) = (0.00, 0.94, 0.34), where the film's relative permittivity is 7.2.", "In size, the largest longitudinal d is 5.2 pC/N, along c. The largest voltage coefficient g of a plate with electrodes on its faces, which is d over the free crystal's permittivity, both along its normal, is 81.7 mV m/N, along c. The largest shear coefficient of any cut is 8.5 pC/N in size, with the field along (x, y, z) = (0.00, 0.57, 0.82), and the shear in a plane that contains the field. The hydrostatic coefficient, which is the polarisation that an equal pressure on all sides gives, is 0.5 pC/N in size. For a field along the polar axis, in whichever sense gives the larger result, the least of the three principal strain coefficients is −2.4 pC/N.", "The remaining notes are on the crystal's structure and ground state.", "Another structure of this formula, one from Alexandria in space group I-42d, lies 16 meV per atom below the crystal."]}, "run_times": {"this_property": ["r²SCAN+rVV10 finite-difference Γ-point phonons with their ground state (4 atoms, 108 k-points): 34 s on 4 vCPUs (AMD EPYC).", "r²SCAN DFPT permittivity and Born charges with their ground state (4 atoms, 108 k-points, further k-points of its own for the field's response): 17 s on 4 vCPUs (AMD EPYC 9R45).", "r²SCAN+rVV10 single point with Berry-phase polarisation, 5 runs (4 atoms, 6×6×6 k-mesh): 23 to 38 s each on 4 vCPUs (AMD EPYC), summing to 2.6 min.", "Together these used 14 vCPU-minutes."]}}